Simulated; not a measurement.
{"material": "amorphous SiO₂/largely crystalline HfO₂ with an oxide layer of Ho", "family": "dipole layers between amorphous silica and largely crystalline hafnia", "design": {"dopant": "Ho", "codopant": null, "share": 50}, "added_cations_1e14_per_cm2": {"Ho": 7.26}, "method": "Learned potentials made this structure. NEP89 quenched the two films, and PET-MAD relaxed them, and then, with every mass set to 25 u, melted the middle of the stack at 5000 K, held it at 3200 K for 4.5 ps, cooled it to 1400 K in 9 ps and then to 100 K, and relaxed it. r²SCAN in our DFT code at 500 eV (PAW, Γ point, dipole correction) then relaxed it for up to 12 steps, towards 0.12 eV/Å. Atoms tagged 0 stayed where the potentials put them, and those tagged 2 moved as one body. The undoped stacks' and crystalline oxides' values were calculated beforehand in our DFT code, with the same PAW files. A threshold shift is the vacuum step of a blank, which is the same stack with a layer of HfO₂, less this stack's. The learned potential is poor for open 4f shells, so it melted Y in place of Ho, and only the DFT relaxation tells the two apart. There Ho is trivalent, with its 4f electrons held in the core, so their levels are left out of the gap.", "check_against_measurements": "This method missed its check: for six elements, differences between mean shifts were 0.32 V off, where 0.25 was allowed and predicting no change gives 0.44. That supports a large change's direction, and not its size. The other quantities are unchecked. No measured shift was compared for Ho.", "limits": "There is no silicon channel, gate metal or fixed charge, and the layer was put at the interface by hand. The potentials have no explicit long-range electrostatics. PET-MAD's energies favour large dipoles more than r²SCAN's do, so it probably exaggerates differences between layers. The slab's free faces can set its gap. The melt's height is fixed by an assumed volume for each oxide, which the added thickness mostly repeats.", "note": "This is one small glass. Its step scatters from glass to glass by 0.6 to 1.2 V, depending on the layer, so only the mean of many is a prediction. A state's shares are as our DFT code divides it among the atoms, and another division would give other shares.", "caution": "Some of these results are doubtful; see the notes after them.", "zero_of_the_shifts": "The blank only adds HfO₂ to HfO₂, which should shift nothing, yet its vacuum step lies 0.26 ± 0.05 V from that of the stack with no layer, for an unknown cause. So the zero of these shifts is unsure by about that much, and those from the blank were mostly more negative than the measured ones.", "threshold_shift_of_all_cells_V": {"mean": -0.288, "standard_error": 0.065, "cells": 128, "mean_from_the_stack_with_no_layer": -0.023}, "r2SCAN": {"vacuum_step_hafnia_less_silica_eV": -1.301, "slab_gap_eV": 4.18, "highest_filled_state_shares": {"O": 0.95, "Si": 0.0, "Hf": 0.05, "Ho": 0.0}, "lowest_empty_state_shares": {"O": 0.57, "Si": 0.04, "Hf": 0.05, "Ho": 0.34}, "threshold_shift_V": 0.246, "largest_force_left_eV_per_angstrom": 0.214, "dopants": {"Ho": {"effective_coordination_number": 4.89, "oxygen_bond_angstrom": 2.226, "share_of_its_oxygens_on_Si": 0.52, "share_of_its_oxygens_on_Hf": 0.48}}, "Si_O_Si_bridges": 42, "oxygens_on_one_Si": 12, "O_O_bonds": 0}, "structure_from_the_learned_potentials": {"cell_angstrom": [10.5, 10.5, 29.0], "elements": "O Si O O O Si Si Si Si O O Si O O Si O O Si O O O Si O O O O O Si Si Si O O O O O Si O Si O Si O O O Si Si O O O Si Si O O Si O Si O O O O O O Si O O Si O O O O O O Si Hf O O Hf O Hf O Hf O O Hf O Hf O O O O O Hf Hf Hf O O Hf O O O Hf O Hf O Hf O O O O Hf Hf Hf Hf O Hf O O O Hf O O O O O Hf O Hf O O O O Hf O O O O Hf O O O O O Hf O O Ho Ho O O Ho O Ho O Ho Ho O O O Ho O O O O Ho O", "tags": "00010110100001111010110111100011010001011100000110011110100001100101011122221121112222111111222122112222111122111222211221212211111221112122221111111111111111111111", "positions_angstrom": [[9.705, 2.914, 5.228], [5.353, 4.503, 6.639], [2.316, 9.972, 5.753], [6.444, 3.217, 10.311], [0.91, 6.389, 7.569], [10.129, 5.411, 13.331], [5.794, 8.701, 10.649], [0.956, 6.766, 5.97], [5.722, 7.391, 13.491], [6.154, 0.969, 7.835], [7.594, 1.298, 5.667], [10.492, 2.656, 8.379], [0.578, 3.699, 7.283], [7.328, 8.243, 10.229], [5.227, 2.383, 11.031], [9.296, 6.191, 9.953], [2.358, 9.963, 10.066], [9.18, 1.547, 6.005], [5.657, 10.124, 9.919], [6.654, 5.392, 6.26], [3.61, 4.651, 14.061], [2.81, 8.464, 10.597], [1.204, 1.643, 8.757], [0.295, 9.615, 13.217], [8.433, 10.061, 12.71], [4.362, 8.047, 10.219], [0.504, 6.604, 13.993], [7.882, 5.614, 7.265], [3.874, 9.891, 6.29], [2.011, 6.292, 8.755], [2.654, 8.173, 12.158], [6.558, 5.93, 10.102], [5.508, 2.968, 6.122], [5.678, 5.818, 12.976], [10.183, 0.298, 5.656], [0.75, 9.684, 6.219], [4.953, 0.424, 5.587], [7.834, 6.862, 9.569], [9.308, 1.839, 7.604], [4.958, 4.328, 13.229], [10.354, 10.326, 10.484], [4.487, 3.623, 11.836], [0.666, 5.363, 5.147], [6.073, 1.426, 6.269], [3.725, 6.947, 6.452], [9.153, 5.271, 6.421], [5.13, 4.514, 8.26], [1.462, 5.036, 9.622], [10.412, 4.992, 10.208], [10.303, 4.247, 5.962], [4.221, 5.457, 5.995], [9.948, 3.526, 9.666], [1.028, 0.029, 9.279], [0.616, 1.684, 14.697], [6.345, 4.495, 9.361], [3.804, 10.355, 7.854], [8.481, 2.3, 14.346], [2.442, 7.147, 5.516], [4.506, 8.368, 6.215], [0.769, 9.697, 7.852], [0.193, 8.203, 5.753], [9.94, 10.466, 12.099], [10.429, 3.91, 13.959], [7.91, 7.113, 7.916], [4.909, 0.551, 8.804], [1.783, 7.466, 9.847], [7.689, 4.542, 8.487], [4.377, 1.78, 9.757], [3.37, 6.848, 8.049], [5.821, 8.503, 12.288], [10.072, 1.614, 12.301], [9.99, 2.325, 13.736], [0.926, 6.666, 23.415], [0.918, 2.664, 21.847], [0.926, 5.189, 22.031], [4.424, 1.412, 23.427], [8.135, 1.293, 17.814], [2.578, 10.214, 18.238], [2.676, 5.516, 23.847], [0.947, 2.326, 19.829], [0.125, 5.13, 11.815], [6.157, 6.598, 20.036], [6.174, 4.075, 22.321], [6.176, 0.264, 23.853], [0.922, 1.409, 23.427], [7.922, 10.443, 22.033], [7.734, 9.278, 18.167], [2.639, 3.794, 20.197], [2.691, 9.138, 20.061], [2.798, 6.649, 19.731], [6.239, 5.317, 18.49], [4.541, 2.594, 19.608], [7.925, 6.665, 23.418], [4.421, 7.913, 21.839], [0.924, 10.444, 22.025], [9.536, 5.168, 18.563], [2.673, 2.706, 23.801], [7.919, 2.665, 21.841], [9.612, 9.121, 20.039], [9.556, 10.223, 18.179], [6.177, 7.955, 23.795], [7.924, 1.414, 23.425], [4.425, 10.44, 22.038], [2.674, 4.074, 22.325], [4.389, 4.281, 18.377], [6.141, 4.921, 16.421], [2.729, 1.366, 19.453], [6.851, 7.822, 14.571], [6.174, 9.327, 22.323], [9.673, 9.33, 22.311], [6.309, 0.402, 17.81], [2.452, 5.046, 18.554], [9.63, 3.787, 20.223], [4.425, 6.66, 23.422], [2.668, 7.958, 23.792], [9.667, 2.71, 23.803], [7.92, 7.915, 21.832], [0.9, 7.674, 19.697], [4.617, 9.604, 18.252], [9.675, 5.52, 23.845], [4.424, 5.189, 22.032], [7.829, 3.926, 18.373], [9.675, 7.96, 23.782], [4.569, 7.939, 19.677], [4.421, 2.661, 21.842], [2.673, 9.326, 22.317], [9.57, 4.586, 16.506], [8.621, 5.847, 13.67], [0.943, 0.981, 17.368], [6.21, 1.345, 19.686], [7.863, 7.848, 19.714], [9.676, 0.266, 23.843], [6.174, 5.514, 23.845], [9.637, 6.61, 20.034], [9.787, 1.22, 19.68], [7.978, 2.448, 19.683], [2.67, 0.263, 23.846], [6.198, 9.069, 20.274], [7.924, 5.192, 22.03], [0.926, 7.914, 21.828], [6.171, 2.706, 23.796], [9.672, 4.077, 22.326], [6.137, 3.844, 20.184], [7.955, 6.469, 18.142], [4.928, 8.511, 16.242], [1.032, 10.173, 15.349], [9.641, 9.403, 15.975], [0.798, 3.702, 18.422], [9.022, 8.272, 14.228], [4.826, 1.877, 17.572], [7.824, 4.413, 15.236], [0.876, 9.074, 18.21], [6.855, 0.844, 13.804], [2.612, 6.567, 13.47], [5.881, 3.355, 14.183], [0.814, 6.248, 18.192], [4.321, 7.573, 14.339], [4.478, 3.629, 16.156], [2.898, 9.535, 16.276], [6.109, 10.474, 15.789], [2.49, 4.382, 16.564], [5.726, 1.327, 12.115], [0.71, 3.22, 16.317], [4.883, 6.99, 17.842]]}, "structure_after_r2SCAN": {"cell_angstrom": [10.5, 10.5, 29.0], "elements": "O Si O O O Si Si Si Si O O Si O O Si O O Si O O O Si O O O O O Si Si Si O O O O O Si O Si O Si O O O Si Si O O O Si Si O O Si O Si O O O O O O Si O O Si O O O O O O Si Hf O O Hf O Hf O Hf O O Hf O Hf O O O O O Hf Hf Hf O O Hf O O O Hf O Hf O Hf O O O O Hf Hf Hf Hf O Hf O O O Hf O O O O O Hf O Hf O O O O Hf O O O O Hf O O O O O Hf O O Ho Ho O O Ho O Ho O Ho Ho O O O Ho O O O O Ho O", "tags": "00010110100001111010110111100011010001011100000110011110100001100101011122221121112222111111222122112222111122111222211221212211111221112122221111111111111111111111", "positions_angstrom": [[9.705, 2.914, 5.228], [5.353, 4.503, 6.639], [2.316, 9.972, 5.753], [6.504, 3.102, 10.199], [0.91, 6.389, 7.569], [10.018, 5.856, 13.055], [5.748, 8.735, 10.629], [0.956, 6.766, 5.97], [5.718, 7.555, 13.448], [6.154, 0.969, 7.835], [7.594, 1.298, 5.667], [10.492, 2.656, 8.379], [0.578, 3.699, 7.283], [7.261, 8.224, 10.206], [5.175, 2.446, 10.91], [9.281, 6.2, 9.873], [2.269, 9.948, 10.108], [9.18, 1.547, 6.005], [5.656, 10.173, 9.932], [6.654, 5.392, 6.26], [3.525, 4.794, 13.644], [2.746, 8.452, 10.646], [1.204, 1.643, 8.757], [0.236, 9.996, 13.066], [8.335, 10.367, 12.595], [4.308, 8.093, 10.22], [0.302, 7.044, 13.823], [7.882, 5.614, 7.265], [3.874, 9.891, 6.29], [2.011, 6.292, 8.755], [2.589, 8.145, 12.196], [6.56, 5.879, 10.121], [5.508, 2.968, 6.122], [5.744, 5.995, 12.896], [10.183, 0.298, 5.656], [0.75, 9.684, 6.219], [4.953, 0.424, 5.587], [7.8, 6.849, 9.562], [9.308, 1.839, 7.604], [4.943, 4.547, 12.913], [10.25, 10.503, 10.385], [4.559, 3.871, 11.493], [0.666, 5.363, 5.147], [6.073, 1.426, 6.269], [3.725, 6.947, 6.452], [9.153, 5.271, 6.421], [5.13, 4.514, 8.26], [1.505, 4.987, 9.545], [10.45, 5.053, 10.126], [10.303, 4.247, 5.962], [4.221, 5.457, 5.995], [9.965, 3.56, 9.66], [1.002, 0.051, 9.263], [0.524, 2.2, 14.466], [6.35, 4.458, 9.352], [3.804, 10.355, 7.854], [8.366, 2.763, 14.144], [2.442, 7.147, 5.516], [4.506, 8.368, 6.215], [0.769, 9.697, 7.852], [0.193, 8.203, 5.753], [9.819, 10.778, 11.957], [10.265, 4.336, 13.687], [7.91, 7.113, 7.916], [4.909, 0.551, 8.804], [1.755, 7.448, 9.851], [7.689, 4.542, 8.487], [4.316, 1.804, 9.675], [3.37, 6.848, 8.049], [5.782, 8.654, 12.251], [9.909, 1.934, 12.114], [9.855, 2.74, 13.504], [0.809, 7.607, 22.822], [0.801, 3.605, 21.254], [0.809, 6.13, 21.438], [4.307, 2.353, 22.835], [7.869, 1.964, 17.413], [2.624, 11.262, 17.765], [2.559, 6.457, 23.255], [0.853, 3.251, 19.194], [0.243, 5.466, 11.669], [6.008, 7.482, 19.381], [6.057, 5.017, 21.728], [6.059, 1.205, 23.261], [0.806, 2.35, 22.834], [7.805, 11.384, 21.44], [7.694, 9.939, 17.653], [2.566, 4.76, 19.607], [2.561, 10.039, 19.51], [2.579, 7.523, 19.362], [6.093, 6.021, 17.908], [4.314, 3.38, 19.155], [7.808, 7.606, 22.825], [4.304, 8.854, 21.247], [0.807, 11.385, 21.433], [9.502, 6.019, 17.942], [2.556, 3.647, 23.209], [7.802, 3.607, 21.249], [9.531, 10.013, 19.479], [9.41, 11.049, 17.68], [6.06, 8.896, 23.202], [7.806, 2.355, 22.833], [4.308, 11.382, 21.446], [2.557, 5.015, 21.733], [4.256, 4.859, 17.773], [5.909, 5.472, 15.903], [2.596, 2.197, 19.285], [6.842, 8.079, 14.493], [6.057, 10.268, 21.73], [9.556, 10.271, 21.719], [6.156, 0.848, 17.75], [2.504, 6.084, 17.936], [9.5, 4.706, 19.595], [4.308, 7.601, 22.83], [2.551, 8.899, 23.2], [9.55, 3.651, 23.211], [7.803, 8.856, 21.24], [0.802, 8.642, 19.082], [4.439, 10.123, 17.766], [9.558, 6.462, 23.252], [4.306, 6.13, 21.439], [7.735, 4.67, 17.669], [9.558, 8.902, 23.19], [4.33, 8.655, 19.178], [4.304, 3.603, 21.25], [2.556, 10.268, 21.725], [9.523, 5.373, 15.968], [8.477, 6.23, 13.229], [1.059, 2.103, 17.102], [6.05, 2.247, 19.237], [7.767, 8.587, 19.156], [9.558, 1.207, 23.25], [6.058, 6.455, 23.253], [9.559, 7.514, 19.39], [9.666, 2.157, 19.106], [7.863, 3.31, 19.098], [2.553, 1.205, 23.254], [6.09, 10.042, 19.599], [7.807, 6.134, 21.437], [0.81, 8.856, 21.236], [6.054, 3.648, 23.204], [9.555, 5.019, 21.734], [6.042, 4.751, 19.588], [7.793, 7.192, 17.584], [4.696, 9.21, 15.796], [0.931, 10.705, 15.037], [9.459, 10.141, 15.654], [0.801, 4.715, 17.843], [8.935, 8.696, 14.073], [4.294, 2.257, 17.277], [7.688, 4.904, 14.883], [0.837, 10.091, 17.581], [6.78, 1.265, 13.731], [2.487, 6.719, 13.741], [5.788, 3.577, 13.952], [0.784, 7.226, 17.564], [4.311, 7.712, 14.267], [4.304, 4.086, 15.73], [2.892, 10.397, 15.778], [5.975, 10.99, 15.605], [2.435, 5.379, 15.875], [5.494, 1.469, 12.111], [0.713, 4.039, 15.81], [4.308, 7.46, 17.4]]}, "notes_on_the_results": {"known_limit": "Where our DFT code holds a lanthanide's 4f shell in the core, it uses pslibrary's PAW files with an added f projector. That projector was set by agreement with VASP, so a repeat in VASP isn't wholly independent. "}, "run_times": ["melt and quench of 2 cells with the learned potential PET-MAD, 64 runs (164 atoms): 2,412 to 5,199 s each on 4 vCPUs (AMD EPYC, Intel Xeon).", "r²SCAN relaxation in our DFT code, 128 runs (164 atoms): 117 to 1,041 s each on 16 vCPUs (AMD EPYC, Intel Xeon).", "HSE06 single point in our DFT code, 4 runs (164 atoms): 493 to 879 s each on 16 vCPUs (AMD EPYC, Intel Xeon)."]}